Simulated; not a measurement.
{"formula": "W3Rh5", "space_group": "Amm2", "property": "optical response and colour of a metal", "method": {"name": "r²SCAN", "program": "dft", "known_error": "In our tests on 21 metals, its reflectance near 633 nm missed the measured one by 4 percentage points in the median, but by 19 to 28 in copper, TiN and AuAl₂, and in an earlier test by 38 in VN."}, "notes": ["The spectrum is that of independent particles, without local fields or spin–orbit coupling. The free electrons' damping isn't calculated, but taken as 0.1 eV. The transitions between bands are smeared by 0.1 eV, and their lifetimes, which would smooth peaks and dips, are left out.", "A reflectance is a flat surface's at normal incidence, and the colour is that of its mirror reflection in daylight. They and ε are means over polarisations. The film is free-standing and has that mean ε, and the sunlight is AM1.5G. The sphere is far smaller than the wavelength, and a value for a range is a mean over photon energy.", "The lowest plasmon is taken as the first energy at which ε₁ rises through zero with an ε₂ under 2, or under 5 if that zero is sharp. The strongest peak of energy loss can lie far higher. Over 8 eV ε₁ often grazes zero, so the plasmon can be many eV wide, and another zero could have counted. Its energy hasn't been tested against measurement."], "structure": {"cell": {"a": 4.389, "b": 5.467, "c": 9.567}, "sites": [["W", "2a", 0, 0, 0], ["W", "2a", 0, 0, 0.493], ["W", "2b", 0.5, 0, 0.6669], ["Rh", "2b", 0.5, 0, 0.1632], ["Rh", "4d", 0, 0.2488, 0.2436], ["Rh", "4e", 0.5, 0.2479, 0.9132]], "relaxed_in": "r²SCAN", "starting_structure": "a calculated one, made by putting other elements into a structure from the Materials Project or the Crystallography Open Database and relaxing it with the learned potential PET-OMat"}, "values": {"unscreened_plasma_energy_of_free_electrons_eV": 4.2, "least_unscreened_plasma_energy_over_polarisations_eV": 3.88, "polarisation_of_plasmon_and_onset": "along b", "lowest_plasmon_eV": 10.45, "interband_onset_eV": null, "reflectance_percent": {"450 nm": 63, "550 nm": 61, "633 nm": 62, "650 nm": 62}, "permittivity_at_633_nm": {"ε1": 4.6, "ε2": 38}, "interband_ε2": {"0.5 eV": 114, "0.75 eV": 73, "1 eV": 50, "1.25 eV": 46, "1.5 eV": 38, "2 eV": 37, "3 eV": 29, "5 eV": 12}, "colour_CIELAB": {"L*": 83, "a*": 0, "b*": -1, "C*": 1}, "sunlight_absorbed_by_an_opaque_piece_percent": 35, "daylight_through_a_10_nm_film_percent": 11, "width_of_hyperbolic_range_eV": 0.0, "absorption_of_a_small_sphere_in_water_um2_per_um3": {"400 to 700 nm": 7.5, "700 to 1350 nm": 3.2}, "mean_interband_ε2_from_800_to_2500_nm": 61}, "ground_state": {"method": "r²SCAN", "program": "dft", "energy_above_hull_meV_per_atom": 55, "magnetic_order": "none"}, "notes_on_the_results": {"notes": ["The free electrons' plasma energy is 4.20 eV (3.9 along a, 4.4 along b and 4.3 along c). The plasmon is given for light polarised along b, where the crystal conducts best. That polarisation's ε₁ first rises through zero at 0.93 eV, but with an ε₂ of 52 that is too damped to count as a plasmon. The lowest zero that is sharp, or has little loss, is the plasmon at 10.45 eV.", "For light polarised along b, the ε₂ of the transitions between bands is already over 1 at 0.3 eV, the lowest energy that is looked at, so no onset is given. A clear window, in which it stays under 1 just above the plasmon, is looked for only where the plasmon lies under 5 eV.", "At 633 nm, by axis, ε is −2.5 + 34i along a, 1.4 + 47i along b and 15 + 33i along c. Depending on the polarisation, it reflects 63% along a, 66% along b and 57% along c, a contrast of 9 points.", "The absorption of a small sphere of it in water has no strong, clear peak between 0.5 and 5 eV, but rises to 37 μm² per μm³ by 5 eV. The sphere's plasmon needs ε₁ near −3.5 and a small ε₂.", "From 0.93 eV to 2.87 eV, ε₁ is negative for one polarisation and positive for another. But to count as hyperbolic it has to be larger in size than ε₂ in both, and no such range is 0.05 eV wide. Within that stretch it comes nearest at 2.49 eV, where ε is 2.7 + 33i along a, −6.7 + 35i along b and 7.7 + 40i along c."]}, "run_times": {"this_property": ["r²SCAN single point with independent-particle optics (8 atoms, 504 k-points, 252-point k-mesh for the optics, 141 bands, k·p interpolation between the k-points): 66 s on 4 vCPUs (AMD EPYC)."]}}